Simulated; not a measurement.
{"formula": "RhAu8", "space_group": "I4/mmm", "property": "Bader charges", "method": {"name": "r²SCAN, with Bader's analysis of the density", "program": "our DFT code", "known_error": "In our tests on over 100 crystals, our DFT code's and VASP's mean charges of an element differed by 0.01 e in the median, and by about 0.3 e at most, in perchlorates, where our DFT code's match a calculation with all the electrons."}, "notes": ["A Bader charge is not an oxidation state: in a salt it's usually smaller, and in an alloy it also counts how the atoms share the space.", "Our own script averages the atoms' charges, and gives any maximum of the density on a bond between two like atoms of a non-metal or metalloid to those atoms.", "Electrons between the atoms, as in an electride, count as an atom's unless the density has a maximum there.", "The values leave out spin–orbit coupling."], "values": {"mean_charges_e": {"Rh": 0.13, "Au": -0.02}, "mean_basin_volumes_Å3": {"Rh": 15.4, "Au": 17.3}}, "structure": {"cell": {"a": 8.68, "c": 4.082}, "sites": [["Rh", "2a", 0, 0, 0], ["Au", "8h", 0.3362, 0.3362, 0], ["Au", "8i", 0.3304, 0, 0]], "relaxed_in": "r²SCAN", "starting_structure": "a calculated one from the Alexandria database"}, "ground_state": {"method": "r²SCAN", "program": "our DFT code", "energy_above_hull_meV_per_atom": 55, "magnetic_order": "none"}, "run_times": {"this_property": ["Our DFT code, r²SCAN single point with Bader charges (9 atoms, 648 k-points): 21 s on 4 vCPUs (AMD EPYC)."]}}